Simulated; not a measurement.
{"formula": "SnGe2Si", "space_group": "I-42d", "property": "electric field gradients and quadrupole couplings", "method": {"name": "r²SCAN", "program": "dft", "known_error": "In our tests on 74 crystals, 83 quadrupole couplings of various elements lay typically 10% from the measured ones, and within 25% four times in five, though small ones can be far off."}, "notes": ["The gradients are for atoms at rest. Vzz is the tensor's principal value of largest size. A coupling is the size of eQVzz/h, for the isotope's tabulated quadrupole moment Q (Stone, IAEA, INDC(NDS)-0833, 2021).", "Spin–orbit coupling is left out, which can move the gradients at and beside Sn. In our tests it moved some heavy elements' by next to nothing, and Bi's in Bi₂Se₃ by over half."], "structure": {"cell": {"a": 5.837, "c": 11.575}, "sites": [["Sn", "4a", 0, 0, 0], ["Ge", "8d", 0.2837, 0.25, 0.125], ["Si", "4b", 0, 0, 0.5]], "relaxed_in": "r²SCAN", "starting_structure": "a calculated one from the Alexandria database"}, "values": {"sites": {"Sn": {"Vzz_1e21_V_per_m2": 1.35, "asymmetry": 0.0}, "Ge": {"Vzz_1e21_V_per_m2": -2.42, "asymmetry": 0.64, "Vzz_axis": "at 32° to its shortest bond (to Si)", "isotope": "73Ge", "quadrupole_coupling_size_MHz": 11.5, "highest_NQR_line_MHz": 1.85}, "Si": {"Vzz_1e21_V_per_m2": -0.127, "asymmetry": 0.0}}}, "ground_state": {"method": "r²SCAN", "program": "dft", "energy_above_hull_meV_per_atom": 38, "magnetic_order": "none"}, "notes_on_the_results": {"notes": ["By Löwdin's projections, Ge's p orbital along the axis of Vzz holds 0.93 electrons, and the two across it 0.96 each on average. These counts move charge from anions to cations, so they compare only between sites with like neighbours, and to about 0.03 electron. In our tests an imbalance of under 0.2 electron followed the gradient poorly.", "The remaining notes are on the crystal's structure and ground state.", "At its size, the gap in r²SCAN is typically 20 to 40% too narrow, by our tests, and can be under half the real one."]}, "run_times": {"this_property": ["r²SCAN single point with electric field gradients (8 atoms, 200 k-points): 7 s on 4 vCPUs (AMD EPYC).", "r²SCAN single point (8 atoms, 200 k-points): 9 s on 4 vCPUs (AMD EPYC).", "Together these used 64 vCPU-seconds."]}}